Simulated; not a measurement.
{"material": "amorphous Ge₁₇Te₄₅Se₃₈", "nominal_atomic_percent": {"Ge": 17.0, "Se": 38.0, "Te": 45.0}, "how_its_cells_were_made": "A learned potential (a NEP) cooled 6 melts of about 100 atoms (starting temperature 1200 K) at 0.7 K/ps, under 0.3 GPa, and another, PET-MAD, annealed them. VASP, in r²SCAN+rVV10 without spin, then relaxed each glass's atoms and volume at 0 K. The melts were cooled under a load, which was chosen to bring six trial glasses near their measured densities. So fast a quench leaves more disorder than a real glass has, and the composition may really crystallise or unmix.", "cell": "Number 6 of 6. One cell's values scatter about the glass's.", "atoms_in_the_cell": {"Ge": 17, "Se": 38, "Te": 45}, "structure": {"method": "A learned potential's quench, last relaxed in r²SCAN+rVV10 by our DFT code.", "cubic_cell_side_angstrom": 14.901, "positions_angstrom": {"Ge": [[13.33, 14.64, 3.6], [0.38, 14.11, 14.17], [8.65, 2.9, 14.74], [13.4, 14.72, 7.21], [3.5, 7.1, 4.23], [7.94, 3.14, 11.72], [11.37, 2.25, 2.02], [7.61, 3.38, 8.58], [12.97, 6.85, 6.74], [9.38, 6.05, 6.95], [8.64, 6.63, 0.52], [6.96, 7.18, 5.32], [10.34, 0.71, 5.18], [3.36, 13.5, 8.1], [4.1, 9.14, 5.49], [1.58, 6.11, 7.16], [9.29, 9.4, 1.78]], "Se": [[11.82, 4.39, 1.06], [7.99, 0.32, 5.25], [4.84, 14.84, 9.4], [9.51, 10.18, 4.02], [1.57, 12.53, 9.41], [3.13, 7.93, 2.02], [5.49, 5.79, 4.08], [4.86, 11.89, 7.27], [13.49, 1.19, 1.74], [3.75, 6.5, 7.95], [1.58, 5.81, 4.75], [14.16, 1.12, 5.34], [0.76, 4.74, 0.02], [9.76, 3.79, 7.59], [7.24, 8.14, 1.69], [8.4, 6.63, 13.06], [6.41, 9.45, 4.92], [9.98, 3.56, 12.89], [9.57, 1.04, 1.0], [8.26, 4.52, 1.54], [0.72, 1.16, 12.9], [10.73, 7.64, 1.13], [0.94, 12.0, 13.09], [13.35, 4.53, 6.46], [6.62, 2.42, 13.58], [8.01, 1.46, 10.04], [14.64, 12.76, 2.98], [9.36, 11.23, 0.24], [11.05, 0.28, 7.42], [4.22, 0.04, 0.07], [10.87, 2.83, 4.28], [12.85, 14.11, 14.17], [7.15, 4.91, 10.37], [10.98, 7.5, 7.96], [11.12, 13.82, 3.81], [9.1, 6.46, 4.62], [7.23, 6.74, 7.67], [2.02, 14.62, 6.55]], "Te": [[5.21, 8.22, 11.3], [14.26, 8.07, 0.14], [8.21, 10.08, 8.56], [5.58, 2.98, 6.97], [12.63, 13.06, 11.84], [12.28, 2.11, 10.08], [10.36, 14.55, 11.2], [12.04, 10.04, 4.24], [2.86, 11.16, 4.5], [12.7, 7.41, 4.22], [13.98, 12.2, 6.78], [4.89, 11.39, 1.72], [13.58, 3.56, 12.07], [3.86, 9.18, 8.05], [2.07, 5.32, 11.49], [3.77, 14.87, 4.48], [1.34, 9.59, 2.74], [14.12, 4.85, 2.04], [4.08, 6.3, 13.04], [7.16, 2.71, 4.78], [13.49, 9.21, 11.28], [6.8, 13.01, 2.64], [11.18, 10.45, 13.39], [0.07, 8.14, 7.77], [13.29, 10.62, 0.32], [14.36, 0.29, 9.68], [11.47, 7.45, 12.06], [6.43, 13.99, 13.45], [3.25, 3.5, 9.73], [2.28, 2.65, 0.15], [5.3, 11.48, 13.77], [7.16, 9.05, 13.01], [3.93, 3.57, 2.25], [5.58, 0.71, 2.13], [2.92, 12.61, 11.63], [6.71, 12.13, 9.64], [9.76, 11.76, 7.12], [2.76, 2.6, 4.55], [8.48, 12.42, 11.89], [1.58, 13.99, 1.67], [12.1, 11.4, 8.58], [12.16, 5.37, 10.4], [0.54, 3.91, 8.08], [0.8, 8.32, 12.68], [3.07, 0.93, 11.03]]}}, "density": {"method": "The volume that VASP's r²SCAN+rVV10 gave after the learned potential's quench.", "known_error": "It was about 4% under the measured density in 32 chalcogenide glasses and films.", "g_per_cm3": 5.01}, "thermal_conductivity": {"method": "Calculated by the harmonic theory of Allen and Feldman, in r²SCAN+rVV10 without spin, by our plane-wave PAW DFT code. That relaxed the cell's atoms again at its volume, to 0.003 eV/Å, and found its force constants by perturbation theory, at 300 eV and Γ. They were interpolated to 4×4×4 wavevectors. The long-ranged forces of the Born charges are left out in this cell, where the filled and empty levels at that k-point, which may be a defect's, lie within 0.5 eV, and the levels there are smeared by 0.05 eV. A mode's diffusivity sums its couplings to the others by the heat flux, and we gave that sum's delta function a Gaussian's standard deviation of 0.31 meV, which is four spacings of the lower half of the modes. The modes have Bose–Einstein statistics, and the structure is frozen at every temperature. Anharmonicity, the long free paths of sound waves, any electrons' heat and a film's interfaces are left out.", "known_error": "It usually reads low, and it failed its check on changes. For about 35 chalcogenide glasses and films at room temperature, it gave a median of about 0.75 of the measured value, and 0.6 to 1.15 for eight in ten. Most bulk selenides read about 0.7, as did Ge₂Sb₂Te₅, the best-measured film, while one laboratory's films and two Te-rich glasses mostly read high. It followed the changes among bulk Ge–Ga–Se glasses, but among like tellurides it did worse than assuming none. Other temperatures are unchecked, and many such glasses soften or crystallise below 600 K.", "at_300_k_w_per_m_k": 0.129, "along_x_y_and_z_at_300_k_w_per_m_k": [0.127, 0.112, 0.149], "by_temperature_w_per_m_k": {"100 K": 0.122, "150 K": 0.126, "200 K": 0.128, "250 K": 0.129, "300 K": 0.129, "400 K": 0.13, "500 K": 0.13, "600 K": 0.13}}, "run_times": ["r²SCAN+rVV10 relaxation, perturbation theory and Allen–Feldman sums in our DFT code (100 atoms): 2,587 s on 16 vCPUs (AMD EPYC)."]}